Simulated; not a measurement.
{"series": "A film of tetragonal (P4mm) BaTiO₃ (001), 21 cation planes thick, ending in TiO₂, at the polar bulk's lattice, between two like electrodes", "what_changes": "both electrodes", "about": "These values are gathered from the members' own records, and the series may have further members that aren't given here. A pair of members is compared in the methods that have both. The methods disagree on it if two put it in opposite orders, each by more than any stated margin, and it's otherwise too close to tell if one is within that margin. Signs are counted likewise. A percentage is null where the mean size is within the margin. Agreement between methods doesn't show that they're right.", "quantities": [{"quantity": "the electron barrier at the top electrode, with the polarisation pointing towards it, with HSE06's band edges, in eV", "methods_and_checks": ["Each is a shorted, periodic stack at 0 K, relaxed in r²SCAN+rVV10 in VASP from one domain, with interfaces that the learned potential PET-MAD proposed. The other methods are single points on that structure. The electrodes are strained onto the film, by amounts and in cells that can differ between members. An alloy is one ordered arrangement. A stack with an electrode of pure Fe, Co or Ni has collinear spin, and any other has no spin, even if it's magnetic. A barrier is the distance from the Fermi level to the film's band edge, extrapolated to its outermost cations along the straight line of the electrostatic potential at its middle's atoms, whose slope is the field. In a polar (001) fluorite that line is fitted with a tail from each face, which falls to 31% a plane, so its field is the one that the middle would have without the faces' distortions. The values with HSE06's edges are r²SCAN+rVV10's, moved by HSE06's shift of the edge in the film's bulk, so for one bulk their changes are r²SCAN+rVV10's own. These ideal interfaces miss our marks against measured ones, which are rough, oxidised and full of defects. Our 52 barriers with HSE06's edges are a mean of 0.6 eV (28%) off, counting three that we couldn't calculate as wholly wrong, and their changes between electrodes 0.47 eV (94%), with 71% of signs right. In GaN the Fermi level always came out too near the valence band, by up to 1.2 eV. In our own tests, HSE06 in the whole stack differed from its edges alone by a mean of 0.15 eV, and by up to 0.7 (25%). An electrode twice as thick moved two stacks' barriers by up to 0.07 eV (3%), and Quantum ESPRESSO matched VASP's PBEsol barriers to a mean of 0.01 eV (under 1%). Faces of nearly the same energy can have very different barriers, and the search can miss a lower one. Between HfO₂, Hf₀.₅Zr₀.₅O₂ and ZrO₂ on one electrode, beyond the usual shift between those films, 30% of the barriers differed by over 0.25 eV (14% of their mean), and the worst by 2.5 eV, which can reverse the change on switching. So such a difference may come from the face that was found, and not from the film or electrode."]}, {"quantity": "the electron barrier at the top electrode, with the polarisation pointing towards it, in eV", "methods_and_checks": ["Each is a shorted, periodic stack at 0 K, relaxed in r²SCAN+rVV10 in VASP from one domain, with interfaces that the learned potential PET-MAD proposed. The other methods are single points on that structure. The electrodes are strained onto the film, by amounts and in cells that can differ between members. An alloy is one ordered arrangement. A stack with an electrode of pure Fe, Co or Ni has collinear spin, and any other has no spin, even if it's magnetic. A barrier is the distance from the Fermi level to the film's band edge, extrapolated to its outermost cations along the straight line of the electrostatic potential at its middle's atoms, whose slope is the field. In a polar (001) fluorite that line is fitted with a tail from each face, which falls to 31% a plane, so its field is the one that the middle would have without the faces' distortions. These ideal interfaces miss our marks against measured ones, which are rough, oxidised and full of defects. Our 52 barriers with HSE06's edges are a mean of 0.6 eV (28%) off, counting three that we couldn't calculate as wholly wrong, and their changes between electrodes 0.47 eV (94%), with 71% of signs right. In GaN the Fermi level always came out too near the valence band, by up to 1.2 eV. In our own tests, HSE06 in the whole stack differed from its edges alone by a mean of 0.15 eV, and by up to 0.7 (25%). An electrode twice as thick moved two stacks' barriers by up to 0.07 eV (3%), and Quantum ESPRESSO matched VASP's PBEsol barriers to a mean of 0.01 eV (under 1%). Faces of nearly the same energy can have very different barriers, and the search can miss a lower one. Between HfO₂, Hf₀.₅Zr₀.₅O₂ and ZrO₂ on one electrode, beyond the usual shift between those films, 30% of the barriers differed by over 0.25 eV (14% of their mean), and the worst by 2.5 eV, which can reverse the change on switching. So such a difference may come from the face that was found, and not from the film or electrode."], "members": [{"member": "Pt(001)", "note": "Its cell has 16 Å², with an electrode strained by up to 1%. It has doubts on the k-mesh. ", "r²SCAN+rVV10": -0.26, "PBEsol": -0.26, "LDA": -0.26, "RPBE": -0.25, "TASK": -0.27}, {"member": "SrO-ended SrRuO₃(001)", "note": "Its cell has 16 Å², with an electrode strained by up to 1%. It has doubts on spin and a band edge that may pin a lower method.", "r²SCAN+rVV10": 0.32, "PBEsol": 0.12, "LDA": 0.08, "RPBE": 0.17, "TASK": 0.44}], "agreement": {"margin": 0.05, "all methods": {"on_each_member's_sign": {"agree": 2, "disagree": 0}, "on_each_pair's_order": {"disagree": 0}}, "PBEsol against r²SCAN+rVV10": {"on_each_member's_sign": {"agree": 2, "disagree": 0}, "on_each_pair's_order": {"disagree": 0}, "mean_difference": -0.1, "mean_absolute_difference_as_percent_of_the_mean_size": 34.5, "mean_absolute_difference_in_changes_between_members_as_percent_of_their_mean_size": 34.5}, "LDA against r²SCAN+rVV10": {"on_each_member's_sign": {"agree": 2, "disagree": 0}, "on_each_pair's_order": {"disagree": 0}, "mean_difference": -0.12, "mean_absolute_difference_as_percent_of_the_mean_size": 41.4, "mean_absolute_difference_in_changes_between_members_as_percent_of_their_mean_size": 41.4}, "RPBE against r²SCAN+rVV10": {"on_each_member's_sign": {"agree": 2, "disagree": 0}, "on_each_pair's_order": {"disagree": 0}, "mean_difference": -0.07, "mean_absolute_difference_as_percent_of_the_mean_size": 27.6, "mean_absolute_difference_in_changes_between_members_as_percent_of_their_mean_size": 27.6}, "TASK against r²SCAN+rVV10": {"on_each_member's_sign": {"agree": 2, "disagree": 0}, "on_each_pair's_order": {"disagree": 0}, "mean_difference": 0.055, "mean_absolute_difference_as_percent_of_the_mean_size": 22.4, "mean_absolute_difference_in_changes_between_members_as_percent_of_their_mean_size": 22.4}}}, {"quantity": "the electron barrier at the top electrode, with the polarisation pointing away from it, with HSE06's band edges, in eV", "methods_and_checks": ["Each is a shorted, periodic stack at 0 K, relaxed in r²SCAN+rVV10 in VASP from one domain, with interfaces that the learned potential PET-MAD proposed. The other methods are single points on that structure. The electrodes are strained onto the film, by amounts and in cells that can differ between members. An alloy is one ordered arrangement. A stack with an electrode of pure Fe, Co or Ni has collinear spin, and any other has no spin, even if it's magnetic. A barrier is the distance from the Fermi level to the film's band edge, extrapolated to its outermost cations along the straight line of the electrostatic potential at its middle's atoms, whose slope is the field. In a polar (001) fluorite that line is fitted with a tail from each face, which falls to 31% a plane, so its field is the one that the middle would have without the faces' distortions. The values with HSE06's edges are r²SCAN+rVV10's, moved by HSE06's shift of the edge in the film's bulk, so for one bulk their changes are r²SCAN+rVV10's own. These ideal interfaces miss our marks against measured ones, which are rough, oxidised and full of defects. Our 52 barriers with HSE06's edges are a mean of 0.6 eV (28%) off, counting three that we couldn't calculate as wholly wrong, and their changes between electrodes 0.47 eV (94%), with 71% of signs right. In GaN the Fermi level always came out too near the valence band, by up to 1.2 eV. In our own tests, HSE06 in the whole stack differed from its edges alone by a mean of 0.15 eV, and by up to 0.7 (25%). An electrode twice as thick moved two stacks' barriers by up to 0.07 eV (3%), and Quantum ESPRESSO matched VASP's PBEsol barriers to a mean of 0.01 eV (under 1%). Faces of nearly the same energy can have very different barriers, and the search can miss a lower one. Between HfO₂, Hf₀.₅Zr₀.₅O₂ and ZrO₂ on one electrode, beyond the usual shift between those films, 30% of the barriers differed by over 0.25 eV (14% of their mean), and the worst by 2.5 eV, which can reverse the change on switching. So such a difference may come from the face that was found, and not from the film or electrode."], "members": [{"member": "Pt(001)", "note": "Its cell has 16 Å², with an electrode strained by up to 1%. It has doubts on the k-mesh. "}, {"member": "SrO-ended SrRuO₃(001)", "note": "Its cell has 16 Å², with an electrode strained by up to 1%. It has doubts on spin and a band edge that may pin a lower method.", "HSE06's edges on r²SCAN+rVV10's line-up": 1.57}]}, {"quantity": "the electron barrier at the top electrode, with the polarisation pointing away from it, in eV", "methods_and_checks": ["Each is a shorted, periodic stack at 0 K, relaxed in r²SCAN+rVV10 in VASP from one domain, with interfaces that the learned potential PET-MAD proposed. The other methods are single points on that structure. The electrodes are strained onto the film, by amounts and in cells that can differ between members. An alloy is one ordered arrangement. A stack with an electrode of pure Fe, Co or Ni has collinear spin, and any other has no spin, even if it's magnetic. A barrier is the distance from the Fermi level to the film's band edge, extrapolated to its outermost cations along the straight line of the electrostatic potential at its middle's atoms, whose slope is the field. In a polar (001) fluorite that line is fitted with a tail from each face, which falls to 31% a plane, so its field is the one that the middle would have without the faces' distortions. These ideal interfaces miss our marks against measured ones, which are rough, oxidised and full of defects. Our 52 barriers with HSE06's edges are a mean of 0.6 eV (28%) off, counting three that we couldn't calculate as wholly wrong, and their changes between electrodes 0.47 eV (94%), with 71% of signs right. In GaN the Fermi level always came out too near the valence band, by up to 1.2 eV. In our own tests, HSE06 in the whole stack differed from its edges alone by a mean of 0.15 eV, and by up to 0.7 (25%). An electrode twice as thick moved two stacks' barriers by up to 0.07 eV (3%), and Quantum ESPRESSO matched VASP's PBEsol barriers to a mean of 0.01 eV (under 1%). Faces of nearly the same energy can have very different barriers, and the search can miss a lower one. Between HfO₂, Hf₀.₅Zr₀.₅O₂ and ZrO₂ on one electrode, beyond the usual shift between those films, 30% of the barriers differed by over 0.25 eV (14% of their mean), and the worst by 2.5 eV, which can reverse the change on switching. So such a difference may come from the face that was found, and not from the film or electrode."], "members": [{"member": "Pt(001)", "note": "Its cell has 16 Å², with an electrode strained by up to 1%. It has doubts on the k-mesh. ", "r²SCAN+rVV10": 0.36, "PBEsol": 0.26, "LDA": 0.24, "RPBE": 0.29, "TASK": 0.49}, {"member": "SrO-ended SrRuO₃(001)", "note": "Its cell has 16 Å², with an electrode strained by up to 1%. It has doubts on spin and a band edge that may pin a lower method.", "r²SCAN+rVV10": 1.17, "PBEsol": 0.89, "LDA": 0.85, "RPBE": 0.96, "TASK": 1.4}], "agreement": {"margin": 0.05, "all methods": {"on_each_member's_sign": {"agree": 2, "disagree": 0}, "on_each_pair's_order": {"disagree": 0}}, "PBEsol against r²SCAN+rVV10": {"on_each_member's_sign": {"agree": 2, "disagree": 0}, "on_each_pair's_order": {"disagree": 0}, "mean_difference": -0.19, "mean_absolute_difference_as_percent_of_the_mean_size": 24.8, "mean_absolute_difference_in_changes_between_members_as_percent_of_their_mean_size": 22.2}, "LDA against r²SCAN+rVV10": {"on_each_member's_sign": {"agree": 2, "disagree": 0}, "on_each_pair's_order": {"disagree": 0}, "mean_difference": -0.22, "mean_absolute_difference_as_percent_of_the_mean_size": 28.8, "mean_absolute_difference_in_changes_between_members_as_percent_of_their_mean_size": 24.7}, "RPBE against r²SCAN+rVV10": {"on_each_member's_sign": {"agree": 2, "disagree": 0}, "on_each_pair's_order": {"disagree": 0}, "mean_absolute_difference_as_percent_of_the_mean_size": 18.3, "mean_absolute_difference_in_changes_between_members_as_percent_of_their_mean_size": 17.3}, "TASK against r²SCAN+rVV10": {"on_each_member's_sign": {"agree": 2, "disagree": 0}, "on_each_pair's_order": {"disagree": 0}, "mean_difference": 0.18, "mean_absolute_difference_as_percent_of_the_mean_size": 23.5, "mean_absolute_difference_in_changes_between_members_as_percent_of_their_mean_size": 12.3}}}, {"quantity": "the upward polarisation in the film's middle, as a share of the bulk's at the same strain, after relaxing from the upward state", "methods_and_checks": ["Each is a shorted, periodic stack at 0 K, relaxed in r²SCAN+rVV10 in VASP from one domain, with interfaces that the learned potential PET-MAD proposed. The other methods are single points on that structure. The electrodes are strained onto the film, by amounts and in cells that can differ between members. An alloy is one ordered arrangement. A stack with an electrode of pure Fe, Co or Ni has collinear spin, and any other has no spin, even if it's magnetic. The barriers' changes on switching also miss our mark. Eight are a mean of 0.7 eV (130%) from measured ones, which is worse than guessing no change. SrRuO₃'s screening length on BaTiO₃ is 2.1 and 3.4 times two measured ones. An electrode twice as thick moved two stacks' changes by 0.05 eV (14 and 10%). Faces of nearly the same energy can have very different barriers, and the search can miss a lower one. Between HfO₂, Hf₀.₅Zr₀.₅O₂ and ZrO₂ on one electrode, beyond the usual shift between those films, 30% of the barriers differed by over 0.25 eV (14% of their mean), and the worst by 2.5 eV, which can reverse the change on switching. So such a difference may come from the face that was found, and not from the film or electrode."], "members": [{"member": "Pt(001)", "note": "Its cell has 16 Å², with an electrode strained by up to 1%. It has doubts on the k-mesh. ", "r²SCAN+rVV10": 0.81}, {"member": "SrO-ended SrRuO₃(001)", "note": "Its cell has 16 Å², with an electrode strained by up to 1%. It has doubts on spin and a band edge that may pin a lower method.", "r²SCAN+rVV10": 0.73}]}, {"quantity": "the top electrode's electron barrier with the polarisation pointing away from it, less that with it pointing towards it, in eV", "methods_and_checks": ["Each is a shorted, periodic stack at 0 K, relaxed in r²SCAN+rVV10 in VASP from one domain, with interfaces that the learned potential PET-MAD proposed. The other methods are single points on that structure. The electrodes are strained onto the film, by amounts and in cells that can differ between members. An alloy is one ordered arrangement. A stack with an electrode of pure Fe, Co or Ni has collinear spin, and any other has no spin, even if it's magnetic. A barrier is the distance from the Fermi level to the film's band edge, extrapolated to its outermost cations along the straight line of the electrostatic potential at its middle's atoms, whose slope is the field. In a polar (001) fluorite that line is fitted with a tail from each face, which falls to 31% a plane, so its field is the one that the middle would have without the faces' distortions. A cubic electrode on a perovskite starts from one registry in both polarities, and otherwise each polarity has its own lowest interfaces. A change in their bonding can outweigh the imperfect screening, and reverse the sign. The barriers' changes on switching also miss our mark. Eight are a mean of 0.7 eV (130%) from measured ones, which is worse than guessing no change. SrRuO₃'s screening length on BaTiO₃ is 2.1 and 3.4 times two measured ones. An electrode twice as thick moved two stacks' changes by 0.05 eV (14 and 10%). Faces of nearly the same energy can have very different barriers, and the search can miss a lower one. Between HfO₂, Hf₀.₅Zr₀.₅O₂ and ZrO₂ on one electrode, beyond the usual shift between those films, 30% of the barriers differed by over 0.25 eV (14% of their mean), and the worst by 2.5 eV, which can reverse the change on switching. So such a difference may come from the face that was found, and not from the film or electrode."]}, {"quantity": "the top electrode's effective screening length, in Å", "methods_and_checks": ["Each is a shorted, periodic stack at 0 K, relaxed in r²SCAN+rVV10 in VASP from one domain, with interfaces that the learned potential PET-MAD proposed. The other methods are single points on that structure. The electrodes are strained onto the film, by amounts and in cells that can differ between members. An alloy is one ordered arrangement. A stack with an electrode of pure Fe, Co or Ni has collinear spin, and any other has no spin, even if it's magnetic. A barrier is the distance from the Fermi level to the film's band edge, extrapolated to its outermost cations along the straight line of the electrostatic potential at its middle's atoms, whose slope is the field. In a polar (001) fluorite that line is fitted with a tail from each face, which falls to 31% a plane, so its field is the one that the middle would have without the faces' distortions. The effective screening length is ε₀ times the barrier's change on switching, over the displacement field's. A cubic electrode on a perovskite starts from one registry in both polarities, and otherwise each polarity has its own lowest interfaces. A change in their bonding can outweigh the imperfect screening, and reverse the sign. The barriers' changes on switching also miss our mark. Eight are a mean of 0.7 eV (130%) from measured ones, which is worse than guessing no change. SrRuO₃'s screening length on BaTiO₃ is 2.1 and 3.4 times two measured ones. An electrode twice as thick moved two stacks' changes by 0.05 eV (14 and 10%). Faces of nearly the same energy can have very different barriers, and the search can miss a lower one. Between HfO₂, Hf₀.₅Zr₀.₅O₂ and ZrO₂ on one electrode, beyond the usual shift between those films, 30% of the barriers differed by over 0.25 eV (14% of their mean), and the worst by 2.5 eV, which can reverse the change on switching. So such a difference may come from the face that was found, and not from the film or electrode."]}, {"quantity": "the field along the polarisation, in MV/cm", "methods_and_checks": ["Each is a shorted, periodic stack at 0 K, relaxed in r²SCAN+rVV10 in VASP from one domain, with interfaces that the learned potential PET-MAD proposed. The other methods are single points on that structure. The electrodes are strained onto the film, by amounts and in cells that can differ between members. An alloy is one ordered arrangement. A stack with an electrode of pure Fe, Co or Ni has collinear spin, and any other has no spin, even if it's magnetic. A barrier is the distance from the Fermi level to the film's band edge, extrapolated to its outermost cations along the straight line of the electrostatic potential at its middle's atoms, whose slope is the field. In a polar (001) fluorite that line is fitted with a tail from each face, which falls to 31% a plane, so its field is the one that the middle would have without the faces' distortions. A cubic electrode on a perovskite starts from one registry in both polarities, and otherwise each polarity has its own lowest interfaces. A change in their bonding can outweigh the imperfect screening, and reverse the sign. The barriers' changes on switching also miss our mark. Eight are a mean of 0.7 eV (130%) from measured ones, which is worse than guessing no change. SrRuO₃'s screening length on BaTiO₃ is 2.1 and 3.4 times two measured ones. An electrode twice as thick moved two stacks' changes by 0.05 eV (14 and 10%). Faces of nearly the same energy can have very different barriers, and the search can miss a lower one. Between HfO₂, Hf₀.₅Zr₀.₅O₂ and ZrO₂ on one electrode, beyond the usual shift between those films, 30% of the barriers differed by over 0.25 eV (14% of their mean), and the worst by 2.5 eV, which can reverse the change on switching. So such a difference may come from the face that was found, and not from the film or electrode."]}]}